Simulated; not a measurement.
{"property": "binding energies and charge levels of a defect pair", "host": "β-Ga₂O₃", "formula": "Ga2O3", "space_group": "C2/m", "defect": "Be on a site of Ga next to Mg on a site of Ga", "symbol": "Be_Ga–Mg_Ga", "method": "The defects' values and the gaps are calculated by DFT, and not measured. The main ones are the hybrid HSE06's, with PBE0's and r²SCAN's beside them where those were obtained. The program is the DFT code, a plane-wave PAW code, at 420 eV, with one mean-value k-point in each supercell. In every functional the cell is held at r²SCAN's lattice, and the host's sites and the distances between them are r²SCAN's. At each charge r²SCAN relaxed many starts in the small cell (sites, bonds made or broken, spins and random moves), and the best of those in the main cell. HSE06 then relaxed the best few at the charges that might be stable, with further starts where a carrier might settle on one atom. PBE0, whose gap is wider, relaxed HSE06's lowest states again. Charged cells have Kumagai and Oba's correction (Phys. Rev. B 89, 195205), by our own code, with the static permittivity. Band edges are the perfect crystal's in the same functional, a hybrid's from a coarse mesh plus r²SCAN's change to a fine one, and they aren't shifted to the measured gap. As a check of the size, r²SCAN's lowest structures were relaxed again in the large cell. There is no spin–orbit coupling, dispersion term or vibrational energy. Each run's spin is collinear and fixed. Open shells with no net spin were tried only on dangling bonds in a covalent crystal, or where some moments had turned over by themselves. Holes on separate anions were mostly tried only with parallel spins, so their net spin is undecided.", "known_error": "Against 60 measured levels of pairs, most of them in Si and none a deep one in an oxide, this method's HSE06 missed by 0.09 eV on average and by at most 0.42, so close levels or spins may be in the wrong order, and 14 of the 60 came out metastable or at or beyond a band's edge. Against 18 measured binding energies HSE06 missed by 0.21 eV on average and by at most 0.74, nearly always binding too strongly. Other functionals' values weren't checked against measurements. Levels in wide-gap oxides and nitrides are probably less sure, since they move with the share of exact exchange. The large cell moved about 95% of r²SCAN's levels and bindings by 0.09 eV or less, though it tends to move a layered host's further. Searching 61 defects again, with three times the random moves, found a lower state in HSE06 for 5 of them, by 0.2 to 0.5 eV, and at 7 of 183 stable charges.", "definitions": "The two parts are nearest neighbours of their kinds of site, and an interstitial lies beside its partner or on an atom beside it. A binding energy is the separate parts' energy less the pair's, so it's positive where they attract. At a fixed charge the parts share it in the cheapest way that their counted states allow, which may leave a hole (h⁺) or an electron (e⁻) to the crystal. At a given Fermi level each has its own stable charge, and electrons come and go at that level. A neutral defect is the lowest of its neutral state and its charged ones with their carriers given to the crystal, at the band's edge or self-trapped. Each charge has the lowest sites, shape and spin that were found for it, so a level may join states on unlike sites. Levels are thermodynamic. Stable charges, structures and unlabelled values are HSE06's. A level at or just beyond an edge is of a localised state, and may lie inside the real gap, above all where HSE06's is too narrow. Another functional's values are for the same charges, from its own valence band, and may lie outside its own gap. They're left out where no such state was obtained in it, or its lowest isn't counted. A state isn't counted if a carrier has over 30% of its weight spread on the far half of the atoms, so shallow, hydrogen-like levels are missing, and such a donor or acceptor shows as charged across the gap. Nor is one in which the host breaks down at an extreme charge, by joining its anions with more holes than the parts bring or by further atoms leaving their sites, though most that have a milder charge's shape do count, as do most pairs with v_O at +2. Such states weren't searched in full. A state's energy is its cell's less the perfect cell's, with its electrons exchanged at the valence band's top and no reservoir for its atoms. Its nearest atoms are in Å from its middle. An atom's moment is the spin in its share of the cell, which can be a neighbour's dangling bond's. A small v is a vacancy.", "notes_with_values_in_HSE06_unless_they_name_another_method": ["Some of these results are doubtful; see the notes after them."], "band_gap_eV": {"HSE06": 4.18, "PBE0": 4.9, "r2SCAN": 3.03}, "binding_energies": {"at_fixed_charge": [{"reaction": "Be_Ga(+1) + Mg_Ga(0) → Be_Ga–Mg_Ga(+1)", "binding_eV": {"HSE06": 0.74, "PBE0": 0.73, "r2SCAN": 0.19, "r2SCAN_in_the_large_cell": 0.19}}, {"reaction": "Be_Ga(0) + Mg_Ga(0) → Be_Ga–Mg_Ga(0)", "binding_eV": {"HSE06": 0.7, "PBE0": 0.69, "r2SCAN": 0.2, "r2SCAN_in_the_large_cell": 0.21}}, {"reaction": "Be_Ga(0) + Mg_Ga(-1) → Be_Ga–Mg_Ga(-1)", "binding_eV": {"HSE06": 0.05, "PBE0": 0.05, "r2SCAN": 0.13, "r2SCAN_in_the_large_cell": 0.14}}, {"reaction": "Be_Ga(-1) + Mg_Ga(-1) → Be_Ga–Mg_Ga(-2)", "binding_eV": {"HSE06": -0.37, "PBE0": -0.37, "r2SCAN": -0.37, "r2SCAN_in_the_large_cell": -0.37}}], "by_fermi_level_in_HSE06": [{"fermi_level": "the host's own trapped hole's", "reaction": "Be_Ga(+1) + Mg_Ga(+1) + e⁻ → Be_Ga–Mg_Ga(+1)", "doubt": "Undecided, since in HSE06 it would move by -0.5 eV with the rearranged states that aren't counted.", "binding_eV": {"HSE06": 0.58}}, {"fermi_level": "mid-gap", "reaction": "Be_Ga(-1) + Mg_Ga(-1) → Be_Ga–Mg_Ga(-2)", "binding_eV": {"HSE06": -0.37}}, {"fermi_level": "the conduction band's bottom", "reaction": "Be_Ga(-1) + Mg_Ga(-1) → Be_Ga–Mg_Ga(-2)", "binding_eV": {"HSE06": -0.37}}], "between_neutral_defects_in_HSE06": {"binding_eV": {"HSE06": 0.7}, "with_their_carriers_in_the_crystal": []}, "further_apart_in_r2SCAN": {"charge": -2, "about": "Some pairings beyond nearest neighbours, on the nearest pair's kinds of site, each relaxed once at its spin, with no search. A negative energy means that it's bound more strongly.", "pairings": [{"sites_apart_Å": 4.47, "energy_above_the_nearest_pair_eV": {"r2SCAN": -0.1}}]}}, "stable_charges_in_HSE06": [1, 0, -1, -2], "charge_transition_levels": [{"transition": "(+1/0)", "above_valence_band_eV": {"HSE06": 0.59, "PBE0": 0.97, "r2SCAN": -0.11, "r2SCAN_in_the_large_cell": -0.09}, "below_conduction_band_in_HSE06_eV": 3.59}, {"transition": "(0/-1)", "above_valence_band_eV": {"HSE06": 1.44, "PBE0": 1.82, "r2SCAN": 0.31, "r2SCAN_in_the_large_cell": 0.32}, "below_conduction_band_in_HSE06_eV": 2.75}, {"transition": "(-1/-2)", "above_valence_band_eV": {"HSE06": 1.62, "PBE0": 2.0, "r2SCAN": 0.9, "r2SCAN_in_the_large_cell": 0.9}, "below_conduction_band_in_HSE06_eV": 2.57}], "parts_alone": {"Be_Ga": {"stable_charges_in_HSE06": [1, 0, -1], "charge_transition_levels": [{"transition": "(+1/0)", "above_valence_band_eV": {"HSE06": 0.55, "PBE0": 0.94, "r2SCAN": -0.1, "r2SCAN_in_the_large_cell": -0.08}, "below_conduction_band_in_HSE06_eV": 3.63}, {"transition": "(0/-1)", "above_valence_band_eV": {"HSE06": 1.2, "PBE0": 1.59, "r2SCAN": 0.4, "r2SCAN_in_the_large_cell": 0.39}, "below_conduction_band_in_HSE06_eV": 2.99}]}, "Mg_Ga": {"stable_charges_in_HSE06": [1, 0, -1], "charge_transition_levels": [{"transition": "(+1/0)", "above_valence_band_eV": {"HSE06": 0.39, "PBE0": 0.77}, "below_conduction_band_in_HSE06_eV": 3.79}, {"transition": "(0/-1)", "above_valence_band_eV": {"HSE06": 0.79, "PBE0": 1.18, "r2SCAN": 0.24, "r2SCAN_in_the_large_cell": 0.24}, "below_conduction_band_in_HSE06_eV": 3.4}]}}, "states": [{"method": "HSE06", "charge": 1, "stable_for_fermi_levels_eV": [0.0, 0.59], "net_spin_μB": 1, "structure": "One Be lies 0.41 Å from a 4-fold site of Ga, with 4 O at 1.54 to 1.63 Å. One Mg lies on a 6-fold site of Ga, with 6 O at 2.00 to 2.17 Å. Those two atoms are 3.44 Å apart. Of the host's other atoms, these have drawn together: O–O from 2.95 to 1.48 Å. Of the host's other atoms, these have drawn apart: O–Ga from 1.94 to 2.92 Å and O–Ga from 1.94 to 2.65 Å. Its largest moments, in μB, are 0.72 on O and 0.23 on O.", "energy_eV": {"HSE06": 5550.607}, "of_which_Kumagai_Oba_correction_eV": -0.002, "nearest_atoms": ["Be -1.57 -0.70 -0.15", "Mg 1.57 0.70 0.15", "O -2.73 -0.76 0.85", "O -1.50 -1.29 -1.66", "O -0.79 -2.06 -0.61", "O -0.60 0.60 -0.04", "O 1.85 2.27 -1.05", "O 1.87 -0.86 -1.07", "O 3.49 0.71 0.86", "O 1.41 -0.91 1.51", "O 1.39 2.30 1.55", "O -0.89 0.73 2.33"], "next_state_found": {"method": "HSE06", "higher_by_eV": {"HSE06": 0.13}, "net_spin_μB": 1, "structure": "One Be lies 0.37 Å from a 4-fold site of Ga, with 4 O at 1.58 to 1.66 Å. One Mg lies on a 6-fold site of Ga, with 6 O at 1.97 to 2.45 Å. Those two atoms are 3.50 Å apart. Of the host's other atoms, these have drawn together: O–O from 2.95 to 1.48 Å. Of the host's other atoms, these have drawn apart: Ga–O from 1.94 to 2.98 Å. Its largest moments, in μB, are 0.86 on O."}}, {"method": "HSE06", "charge": 0, "stable_for_fermi_levels_eV": [0.59, 1.44], "net_spin_μB": 0, "structure": "One Be lies 0.38 Å from a 4-fold site of Ga, with 4 O at 1.57 to 1.67 Å. One Mg lies on a 6-fold site of Ga, with 6 O at 1.98 to 2.50 Å. Those two atoms are 3.50 Å apart. Of the host's other atoms, these have drawn together: O–O from 2.95 to 1.48 Å. Of the host's other atoms, these have drawn apart: Ga–O from 1.94 to 2.96 Å.", "energy_eV": {"HSE06": 5551.198}, "of_which_Kumagai_Oba_correction_eV": 0, "nearest_atoms": ["Be -1.54 -0.83 -0.14", "Mg 1.54 0.83 0.14", "O -0.58 -2.07 -0.13", "O -2.76 -0.70 0.86", "O -0.85 0.61 -0.59", "O -1.61 -0.11 -1.64", "O 1.82 -0.72 -1.05", "O 1.76 2.42 -1.03", "O 3.42 0.86 0.88", "O 1.28 -0.70 1.55", "O 1.27 2.41 1.56"], "next_state_found": {"method": "HSE06", "higher_by_eV": {"HSE06": 0.43}, "net_spin_μB": 2, "structure": "One Be lies on a 4-fold site of Ga, with 4 O at 1.58 to 1.81 Å. One Mg lies on a 6-fold site of Ga, with 6 O at 2.00 to 2.17 Å. Those two atoms are 3.43 Å apart. Its largest moments, in μB, are 0.92 on O and 0.81 on O."}}, {"method": "HSE06", "charge": -1, "stable_for_fermi_levels_eV": [1.44, 1.62], "net_spin_μB": 1, "structure": "One Be lies on a 4-fold site of Ga, with 4 O at 1.63 to 1.73 Å. One Mg lies on a 6-fold site of Ga, with 6 O at 2.00 to 2.17 Å. Those two atoms are 3.48 Å apart. Its largest moments, in μB, are 0.83 on O.", "energy_eV": {"HSE06": 5552.633}, "of_which_Kumagai_Oba_correction_eV": 0.262, "nearest_atoms": ["Be -1.51 -0.80 -0.32", "Mg 1.51 0.80 0.32", "O -0.55 -2.08 -0.04", "O -1.85 -0.69 -1.94", "O -2.73 -0.72 0.89", "O -0.62 0.66 -0.04", "O 1.86 -0.75 -0.89", "O 1.79 2.38 -0.88", "O 3.42 0.83 1.05", "O 1.31 -0.75 1.73", "O 1.31 2.40 1.73"], "next_state_found": {"method": "HSE06", "higher_by_eV": {"HSE06": 0.24}, "net_spin_μB": 1, "structure": "One Mg lies on a 6-fold site of Ga, with 6 O at 2.01 to 2.19 Å. One Be lies on a 4-fold site of Ga, with 4 O at 1.63 to 1.83 Å. Those two atoms are 3.39 Å apart. Its largest moments, in μB, are 0.72 on O and 0.23 on O."}}, {"method": "HSE06", "charge": -2, "stable_for_fermi_levels_eV": [1.62, 4.18], "net_spin_μB": 0, "structure": "One Be lies on a 4-fold site of Ga, with 4 O at 1.58 to 1.90 Å. One Mg lies on a 6-fold site of Ga, with 6 O at 2.00 to 2.17 Å. Those two atoms are 3.19 Å apart.", "energy_eV": {"HSE06": 5554.249}, "of_which_Kumagai_Oba_correction_eV": 0.829, "nearest_atoms": ["Be -1.38 -0.74 -0.33", "Mg 1.38 0.74 0.33", "O -0.58 0.60 -0.04", "O -0.53 -2.13 -0.02", "O -1.88 -0.77 -1.93", "O -2.76 -0.77 0.97", "O 1.90 -0.82 -0.86", "O 1.82 2.33 -0.85", "O 3.37 0.77 1.08", "O 1.29 -0.82 1.78", "O 1.28 2.35 1.77"], "next_state_found": {"method": "HSE06", "higher_by_eV": {"HSE06": 0.06}, "net_spin_μB": 0, "structure": "One Mg lies on a 6-fold site of Ga, with 6 O at 2.01 to 2.17 Å. One Be lies on a 4-fold site of Ga, with 4 O at 1.66 to 1.74 Å. Those two atoms are 3.23 Å apart."}}], "search": {"charges_tried": [-4, -3, -2, -1, 0, 1, 2], "r2SCAN_relaxations_in_the_small_cell": 434, "r2SCAN_relaxations_in_the_main_cell": 41, "HSE06_relaxations": 37}, "host_crystal": {"lattice": "relaxed in r²SCAN", "primitive_cell_Å": ["0.0000 3.0389 0.0000", "-1.3883 0.0000 5.6397", "6.1273 -1.5195 0.0024"], "atoms_Å": ["Ga 0.7000 0.0000 1.6630", "Ga 4.0390 1.5195 3.9792", "Ga 3.9246 0.0000 1.0480", "Ga 0.8144 1.5195 4.5941", "O 1.1667 0.0000 3.4363", "O 3.5723 1.5195 2.2059", "O 2.0360 0.0000 0.3591", "O 2.7030 1.5195 5.2830", "O 5.0319 0.0000 4.2674", "O -0.2929 1.5195 1.3748"], "static_permittivity_in_r2SCAN_xx_yy_zz": [10.2, 10.4, 12.2], "supercells": {"small": {"atoms": 80, "nearest_image_Å": 9.5}, "main": {"atoms": 170, "nearest_image_Å": 12.6, "matrix": [[-2, -2, -1], [-4, 1, 0], [1, -1, -2]], "k_point": [0.23, -0.188, -0.083]}, "large": {"atoms": 340, "nearest_image_Å": 16.3}}}, "notes_on_the_results": {"notes_with_values_in_HSE06_unless_they_name_another_method": ["Be_Ga–Mg_Ga(+1) has more bonds between the host's anions than at -2, so its further holes may be held by the rearranged host as much as by the defect.", "Be_Ga–Mg_Ga(+1) has a state in which atoms of the host have joined or left their sites to take the further holes, which isn't counted. It would lie under the less positive charges for a Fermi level below 0.84 eV. The state that is given lies 0.25 eV above it.", "Be_Ga–Mg_Ga(+2) has a state in which atoms of the host have joined or left their sites to take the further holes, which isn't counted. It would lie under the less positive charges for a Fermi level below 0.45 eV.", "Be_Ga(+2) has a state in which atoms of the host have joined or left their sites to take the further holes, which isn't counted. It would lie under the less positive charges for a Fermi level below 0.79 eV.", "In HSE06 the host traps a hole by itself, 0.24 eV from the band's edge, so a further one that a defect holds no more than 0.05 eV deeper isn't counted."]}, "run_times": ["search of many r²SCAN relaxations, four at a time, in the small cell, 9 runs (80 atoms): 561 to 2,554 s each on 16 vCPUs (AMD EPYC).", "r²SCAN relaxation, in the main cell, 43 runs: 52 to 491 s each on 8 vCPUs (AMD EPYC, Intel Xeon).", "HSE06 band edges, in the primitive cell (10 atoms): 16 s on 32 vCPUs (AMD EPYC).", "r²SCAN band edges, in the primitive cell, 2 runs (10 atoms): 4 to 44 s each on 32 vCPUs (AMD EPYC).", "HSE06 relaxation, in the main cell, 38 runs: 6 to 25 s each on one H100.", "HSE06 relaxation, in the main cell, which ended unfinished: 20 s on one H100.", "r²SCAN relaxation, in the large cell: 58 s on 32 vCPUs (AMD EPYC).", "r²SCAN relaxation, in the large cell, 5 runs: 6 to 23 s each on one H100.", "PBE0 relaxation, in the main cell, 6 runs: 6 to 11 s each on one H100.", "PBE0 band edges, in the primitive cell (10 atoms): 13 s on 32 vCPUs (AMD EPYC)."]}